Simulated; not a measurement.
{"material": "β-Al₀.₅Ga₁.₅O₃/β-AlIn₀.₂₅Ga₀.₇₅O₃ on β-AlIn₀.₂₅Ga₀.₇₅O₃(−201)", "family": "junctions of β-Ga₂O₃'s alloys", "design": {"substrate": "beta-AlIn0.25Ga0.75O3", "face": "-201", "first": "beta-Al0.5Ga1.5O3", "second": "beta-AlIn0.25Ga0.75O3"}, "junction": "β-Al₀.₅Ga₁.₅O₃/β-AlIn₀.₂₅Ga₀.₇₅O₃ on β-AlIn₀.₂₅Ga₀.₇₅O₃(−201)", "structure": "β-gallia", "substrate": "β-AlIn₀.₂₅Ga₀.₇₅O₃", "face": "(−201)", "method": {"program": "dft", "version": "0.2.0 for most permittivities and relaxations of superlattices", "settings": "PAW at 520 eV. Each layer is relaxed in r²SCAN as a strained bulk crystal. Its band edges are those of a dielectric-dependent hybrid, which is PBE0 with its share of exact exchange set once to the inverse of the layer's electronic permittivity in r²SCAN. r²SCAN adds the shifts from a finer k-mesh and from spin–orbit coupling. The potentials at the atoms of an r²SCAN superlattice line up the two layers, whose middles are held while the interfaces relax, and the barriers are the mean of its two interfaces'."}, "check_against_measurements": {"summary": "The barrier for electrons was compared with 10 measured junctions of β-(Al,Ga)₂O₃ on β-Ga₂O₃ (Bhuiyan et al., 2020, 2021 and 2023; Wakabayashi et al., 2018), each a valence offset from photoemission plus measured gaps, with up to 52% Al, which was rounded to eighths. Its mean error was 0.07 eV in a value and 0.12 eV in a change between two junctions, but nine of the ten come from one laboratory and are uncertain by 0.15 to 0.2 eV, and four are on (100), which isn't offered here since its calculated value depends by up to 0.2 eV on where the alloy's cell is cut. The barrier for holes, on which the type of alignment rests, failed its check, and the face's effect, alloys with In or more Al, other substrates and the gaps are unchecked.", "properties": {"barrier for electrons": {"bar": "met", "least_change_taken_as_resolved": "0.2 eV"}}, "failed": {"barrier for holes": "an error in a change of 0.133 eV, against a bar of 0.06 and 0.125 for predicting no change"}}, "warnings": "An alloy is one small ordered cell, the interfaces are undoped, and the atoms don't vibrate. Whether a layer could be grown, or would relax its strain, separate or take another structure, is untested.", "definitions": "The barrier for electrons is the second layer's conduction edge less the first's, and that for holes is the first's valence edge less the second's. Of the four methods, the last is the result, and the only one that the check against measurements speaks of. The substrate only sets the lattice in the plane. Strain is positive under tension, against a lattice that in an alloy is interpolated linearly between calculated ones.", "barriers_from_the_first_layer_into_the_second_eV": {"r²SCAN": {"electrons": 0.297, "holes": -0.114}, "HSE06": {"electrons": 0.254, "holes": -0.094}, "dielectric-dependent hybrid": {"electrons": 0.302, "holes": 0.008}, "that hybrid with spin–orbit coupling": {"electrons": 0.302, "holes": 0.008}}, "calculated_alignment": "between straddling and staggered, as one barrier is under 0.1 eV", "layers": [{"material": "β-Al₀.₅Ga₁.₅O₃", "is_an_ordered_model_of_an_alloy": true, "strains_along_the_cell_vectors_in_the_plane_percent": [0.84, 0.47], "principal_strains_in_the_plane_percent": [0.47, 0.84], "strain_along_the_growth_percent": -0.53, "mean_bonds_A": {"Al–O": 1.947, "Ga–O": 1.996, "Ga–O in tetrahedra": 1.846}, "electronic_permittivity_r2scan": 3.57, "share_of_exact_exchange": 0.28, "orbitals_of_the_edges_r2scan": {"valence": {"O 2p": 0.984, "Ga 3d": 0.01}, "conduction": {"O 2s": 0.306, "O 2p": 0.045, "Al 3s": 0.077, "Ga 4s": 0.561, "Ga 4p": 0.01}}, "gap_eV": {"r²SCAN": 3.29, "HSE06": 4.42, "dielectric-dependent hybrid": 5.459, "that hybrid with spin–orbit coupling": 5.459}, "structure_before_relaxing_A": {"symbols": ["O", "O", "O", "O", "O", "O", "O", "O", "O", "O", "O", "O", "Al", "Ga", "Al", "Ga", "Ga", "Ga", "Ga", "Ga"], "cell": [[14.720552, 0.0, 0.0], [0.0, 3.021, 0.0], [3.385114, 0.0, 4.633853]], "positions": [[3.281225, 0.0, 1.005546], [10.641501, 1.5105, 1.005546], [13.036386, 0.0, 1.019448], [5.67611, 1.5105, 1.019448], [8.198449, 0.0, 1.227971], [15.558725, 1.5105, 1.227971], [9.907217, 0.0, 3.405882], [2.546941, 1.5105, 3.405882], [5.06928, 0.0, 3.614405], [12.429556, 1.5105, 3.614405], [14.82444, 0.0, 3.628307], [7.464165, 1.5105, 3.628307], [5.025298, 0.0, 0.027803], [12.385574, 1.5105, 0.027803], [13.080367, 0.0, 4.60605], [5.720091, 1.5105, 4.60605], [14.698971, 0.0, 1.784033], [7.338695, 1.5105, 1.784033], [3.406695, 0.0, 2.84982], [10.766971, 1.5105, 2.84982]]}, "structure_after_relaxing_A": {"symbols": ["O", "O", "O", "O", "O", "O", "O", "O", "O", "O", "O", "O", "Al", "Ga", "Al", "Ga", "Ga", "Ga", "Ga", "Ga"], "cell": [[14.720552, 0.0, 0.0], [0.0, 3.021, 0.0], [3.427, 0.0, 4.627387]], "positions": [[3.371544, 0.0, 0.983746], [10.601924, 1.5105, 1.003264], [13.030038, -0.0, 1.026991], [5.703989, 1.5105, 0.955733], [8.244117, 0.0, 1.186205], [15.584418, 1.5105, 1.217338], [9.903435, -0.0, 3.441182], [2.563134, 1.5105, 3.410049], [5.117514, 0.0, 3.600396], [12.443563, 1.5105, 3.671654], [14.776008, -0.0, 3.643641], [7.545628, 1.5105, 3.624123], [5.04889, 0.0, 0.003777], [12.349886, 1.5105, 0.021369], [13.098662, -0.0, 4.623609], [5.797666, 1.5105, 4.606018], [14.700148, -0.0, 1.780798], [7.360727, 1.5105, 1.756448], [3.447404, 0.0, 2.846589], [10.786825, 1.5105, 2.870939]]}}, {"material": "β-AlIn₀.₂₅Ga₀.₇₅O₃", "is_an_ordered_model_of_an_alloy": true, "strains_along_the_cell_vectors_in_the_plane_percent": [0.0, 0.0], "principal_strains_in_the_plane_percent": [-0.0, 0.0], "strain_along_the_growth_percent": 0.07, "mean_bonds_A": {"In–O": 2.129, "Al–O": 1.951, "Al–O in tetrahedra": 1.795, "Ga–O in tetrahedra": 1.839}, "electronic_permittivity_r2scan": 3.4, "share_of_exact_exchange": 0.294, "orbitals_of_the_edges_r2scan": {"valence": {"O 2p": 0.98, "Al 3p": 0.007}, "conduction": {"O 2s": 0.286, "O 2p": 0.091, "In 5s": 0.166, "Al 3s": 0.137, "Al 3p": 0.008, "Ga 4s": 0.296, "Ga 4p": 0.012}}, "gap_eV": {"r²SCAN": 3.473, "HSE06": 4.58, "dielectric-dependent hybrid": 5.769, "that hybrid with spin–orbit coupling": 5.769}, "structure_before_relaxing_A": {"symbols": ["O", "O", "O", "O", "O", "O", "O", "O", "O", "O", "O", "O", "In", "Al", "Al", "Al", "Al", "Ga", "Ga", "Ga"], "cell": [[14.720552, 0.0, 0.0], [0.0, 3.021, 0.0], [3.4063, 0.0, 4.653538]], "positions": [[3.285822, 0.0, 1.009818], [10.646098, 1.5105, 1.009818], [13.041047, 0.0, 1.023778], [5.680771, 1.5105, 1.023778], [8.204063, 0.0, 1.233187], [15.564339, 1.5105, 1.233187], [9.922788, 0.0, 3.42035], [2.562512, 1.5105, 3.42035], [5.085805, 0.0, 3.629759], [12.446081, 1.5105, 3.629759], [14.841029, 0.0, 3.64372], [7.480753, 1.5105, 3.64372], [5.025425, 0.0, 0.027921], [12.385701, 1.5105, 0.027921], [13.101426, 0.0, 4.625616], [5.74115, 1.5105, 4.625616], [14.707127, 0.0, 1.791612], [7.346852, 1.5105, 1.791612], [3.419724, 0.0, 2.861926], [10.78, 1.5105, 2.861926]]}, "structure_after_relaxing_A": {"symbols": ["O", "O", "O", "O", "O", "O", "O", "O", "O", "O", "O", "O", "In", "Al", "Al", "Al", "Al", "Ga", "Ga", "Ga"], "cell": [[14.720552, 0.0, 0.0], [0.0, 3.021, 0.0], [3.448173, 0.0, 4.656591]], "positions": [[3.083773, 0.0, 1.041761], [10.750941, 1.5105, 0.931721], [13.069028, 0.0, 0.981753], [5.761605, 1.5105, 1.189765], [8.374576, 0.0, 1.193843], [15.446603, 1.5105, 1.262656], [10.140069, 0.0, 3.344951], [2.496832, 1.5105, 3.457069], [4.967331, 0.0, 3.76311], [12.601926, 1.5105, 3.678362], [14.878855, 0.0, 3.60788], [7.322133, 1.5105, 3.608914], [5.01399, 0.0, -0.01356], [12.395027, 1.5105, -0.010257], [13.257564, 0.0, 4.618507], [5.610166, 1.5105, 4.691031], [14.668768, 0.0, 1.793703], [7.47698, 1.5105, 1.754847], [3.357873, 0.0, 2.889925], [11.013206, 1.5105, 2.779929]]}}], "superlattice": {"thicknesses_A": {"β-Al₀.₅Ga₁.₅O₃": 13.9, "β-AlIn₀.₂₅Ga₀.₇₅O₃": 14.0}, "atoms_held": [1, 4, 7, 10, 13, 16, 19, 22, 25, 28, 31, 34, 37, 40, 43, 46, 49, 52, 55, 58, 61, 64, 67, 70, 73, 76, 79, 82, 85, 88, 91, 94, 97, 100, 103, 106, 109, 112, 115, 118], "structure_before_relaxing_A": {"symbols": ["O", "O", "O", "O", "O", "O", "O", "O", "O", "O", "O", "O", "O", "O", "O", "O", "O", "O", "O", "O", "O", "O", "O", "O", "O", "O", "O", "O", "O", "O", "O", "O", "O", "O", "O", "O", "Al", "Al", "Al", "Ga", "Ga", "Ga", "Al", "Al", "Al", "Ga", "Ga", "Ga", "Ga", "Ga", "Ga", "Ga", "Ga", "Ga", "Ga", "Ga", "Ga", "Ga", "Ga", "Ga", "O", "O", "O", "O", "O", "O", "O", "O", "O", "O", "O", "O", "O", "O", "O", "O", "O", "O", "O", "O", "O", "O", "O", "O", "O", "O", "O", "O", "O", "O", "O", "O", "O", "O", "O", "O", "In", "In", "In", "Al", "Al", "Al", "Al", "Al", "Al", "Al", "Al", "Al", "Al", "Al", "Al", "Ga", "Ga", "Ga", "Ga", "Ga", "Ga", "Ga", "Ga", "Ga"], "cell": [[14.720552, 0.0, 0.0], [0.0, 3.021, 0.0], [5.904967, 0.0, 27.851934]], "positions": [[3.371544, 0.0, 0.983746], [6.798544, 0.0, 5.611133], [10.225544, 0.0, 10.23852], [10.601924, 1.5105, 1.003264], [14.028924, 1.5105, 5.630651], [2.735372, 1.5105, 10.258038], [13.030038, 0.0, 1.026991], [1.736486, 0.0, 5.654378], [5.163486, 0.0, 10.281765], [5.703989, 1.5105, 0.955733], [9.130989, 1.5105, 5.58312], [12.557989, 1.5105, 10.210507], [8.244117, 0.0, 1.186205], [11.671117, 0.0, 5.813592], [15.098117, 0.0, 10.440979], [0.863866, 1.5105, 1.217338], [4.290866, 1.5105, 5.844725], [7.717866, 1.5105, 10.472112], [9.903435, 0.0, 3.441182], [13.330435, 0.0, 8.068569], [16.757435, 0.0, 12.695956], [2.563134, 1.5105, 3.410049], [5.990134, 1.5105, 8.037436], [9.417134, 1.5105, 12.664823], [5.117514, 0.0, 3.600396], [8.544514, 0.0, 8.227783], [11.971514, 0.0, 12.85517], [12.443563, 1.5105, 3.671654], [15.870563, 1.5105, 8.299041], [4.577011, 1.5105, 12.926428], [14.776008, 0.0, 3.643641], [3.482456, 0.0, 8.271028], [6.909456, 0.0, 12.898415], [7.545628, 1.5105, 3.624123], [10.972628, 1.5105, 8.25151], [14.399628, 1.5105, 12.878897], [5.04889, 0.0, 0.003777], [8.47589, 0.0, 4.631164], [11.90289, 0.0, 9.258551], [12.349886, 1.5105, 0.021369], [1.056334, 1.5105, 4.648756], [4.483334, 1.5105, 9.276143], [13.098662, 0.0, 4.623609], [16.525662, 0.0, 9.250996], [5.23211, 0.0, 13.878383], [5.797666, 1.5105, 4.606018], [9.224666, 1.5105, 9.233405], [12.651666, 1.5105, 13.860792], [14.700148, 0.0, 1.780798], [3.406596, 0.0, 6.408185], [6.833596, 0.0, 11.035572], [7.360727, 1.5105, 1.756448], [10.787727, 1.5105, 6.383835], [14.214727, 1.5105, 11.011222], [3.447404, 0.0, 2.846589], [6.874404, 0.0, 7.473976], [10.301404, 0.0, 12.101363], [10.786825, 1.5105, 2.870939], [14.213825, 1.5105, 7.498326], [2.920273, 1.5105, 12.125713], [13.364773, 0.0, 14.923922], [16.812946, 0.0, 19.580513], [5.540567, 0.0, 24.237104], [6.311389, 1.5105, 14.813882], [9.759562, 1.5105, 19.470473], [13.207735, 1.5105, 24.127064], [8.629476, 0.0, 14.863914], [12.077649, 0.0, 19.520505], [15.525822, 0.0, 24.177096], [16.042605, 1.5105, 15.071926], [4.770226, 1.5105, 19.728517], [8.218399, 1.5105, 24.385108], [3.935024, 0.0, 15.076004], [7.383197, 0.0, 19.732595], [10.83137, 0.0, 24.389186], [11.007051, 1.5105, 15.144817], [14.455224, 1.5105, 19.801408], [17.903397, 1.5105, 24.457999], [5.700517, 0.0, 17.227112], [9.14869, 0.0, 21.883703], [12.596863, 0.0, 26.540294], [12.777832, 1.5105, 17.33923], [16.226005, 1.5105, 21.995821], [19.674178, 1.5105, 26.652412], [15.248331, 0.0, 17.645271], [18.696504, 0.0, 22.301862], [7.424125, 0.0, 26.958453], [8.162374, 1.5105, 17.560523], [11.610547, 1.5105, 22.217114], [15.05872, 1.5105, 26.873705], [10.439303, 0.0, 17.490041], [13.887476, 0.0, 22.146632], [17.335649, 0.0, 26.803223], [17.603133, 1.5105, 17.491075], [6.330754, 1.5105, 22.147666], [9.778927, 1.5105, 26.804257], [15.29499, 0.0, 13.868601], [4.022611, 0.0, 18.525192], [7.470784, 0.0, 23.181783], [7.955475, 1.5105, 13.871904], [11.403648, 1.5105, 18.528495], [14.851821, 1.5105, 23.185086], [8.818012, 0.0, 18.500668], [12.266185, 0.0, 23.157259], [15.714358, 0.0, 27.81385], [15.891166, 1.5105, 18.573192], [19.339339, 1.5105, 23.229783], [2.161993, 1.5105, 0.03444], [10.229216, 0.0, 15.675864], [13.677389, 0.0, 20.332455], [17.125562, 0.0, 24.989046], [17.75798, 1.5105, 15.637008], [6.485601, 1.5105, 20.293599], [9.933774, 1.5105, 24.95019], [13.638873, 0.0, 16.772086], [17.087046, 0.0, 21.428677], [5.814667, 0.0, 26.085268], [6.573654, 1.5105, 16.66209], [10.021827, 1.5105, 21.318681], [13.47, 1.5105, 25.975272]]}, "structure_after_relaxing_A": {"symbols": ["O", "O", "O", "O", "O", "O", "O", "O", "O", "O", "O", "O", "O", "O", "O", "O", "O", "O", "O", "O", "O", "O", "O", "O", "O", "O", "O", "O", "O", "O", "O", "O", "O", "O", "O", "O", "Al", "Al", "Al", "Ga", "Ga", "Ga", "Al", "Al", "Al", "Ga", "Ga", "Ga", "Ga", "Ga", "Ga", "Ga", "Ga", "Ga", "Ga", "Ga", "Ga", "Ga", "Ga", "Ga", "O", "O", "O", "O", "O", "O", "O", "O", "O", "O", "O", "O", "O", "O", "O", "O", "O", "O", "O", "O", "O", "O", "O", "O", "O", "O", "O", "O", "O", "O", "O", "O", "O", "O", "O", "O", "In", "In", "In", "Al", "Al", "Al", "Al", "Al", "Al", "Al", "Al", "Al", "Al", "Al", "Al", "Ga", "Ga", "Ga", "Ga", "Ga", "Ga", "Ga", "Ga", "Ga"], "cell": [[14.720552, 0.0, 0.0], [0.0, 3.021, 0.0], [5.904967, 0.0, 27.851934]], "positions": [[3.318318, -0.0, 0.951002], [6.798544, 0.0, 5.611133], [10.205657, 0.0, 10.239146], [10.594458, 1.5105, 0.973824], [14.028924, 1.5105, 5.630651], [2.753615, 1.5105, 10.216181], [13.021821, -0.0, 1.004091], [1.736486, 0.0, 5.654378], [5.151483, 0.0, 10.310573], [5.69305, 1.5105, 0.952085], [9.130989, 1.5105, 5.58312], [12.525445, 1.5105, 10.184343], [8.237677, -0.0, 1.164773], [11.671117, 0.0, 5.813592], [15.108509, 0.0, 10.459241], [0.905112, 1.5105, 1.192405], [4.290866, 1.5105, 5.844725], [7.699656, 1.5105, 10.453901], [9.899208, -0.0, 3.426857], [13.330435, 0.0, 8.068569], [17.012389, -0.0, 12.613479], [2.565666, 1.5105, 3.41244], [5.990134, 1.5105, 8.037436], [9.34222, 1.5105, 12.668189], [5.103375, -0.0, 3.588061], [8.544514, 0.0, 8.227783], [11.833741, 0.0, 12.92007], [12.432014, 1.5105, 3.668813], [15.870563, 1.5105, 8.299041], [4.743976, 1.5105, 12.930316], [14.773587, -0.0, 3.622954], [3.482456, 0.0, 8.271028], [7.036208, 0.0, 12.918516], [7.540854, 1.5105, 3.61739], [10.972628, 1.5105, 8.25151], [14.184093, 1.5105, 12.800091], [5.020233, 0.0, 0.010883], [8.47589, 0.0, 4.631164], [11.880678, -0.0, 9.238713], [12.327204, 1.5105, -0.018163], [1.056334, 1.5105, 4.648756], [4.490471, 1.5105, 9.249772], [13.097398, -0.0, 4.605692], [16.525662, 0.0, 9.250996], [5.377692, 0.0, 13.885993], [5.787885, 1.5105, 4.5894], [9.224666, 1.5105, 9.233405], [12.468022, 1.5105, 13.93862], [14.713461, -0.0, 1.739791], [3.406596, 0.0, 6.408185], [6.839969, 0.0, 11.061489], [7.359593, 1.5105, 1.744448], [10.787727, 1.5105, 6.383835], [14.176285, 1.5105, 10.947565], [3.429778, -0.0, 2.817202], [6.874404, 0.0, 7.473976], [10.21466, 0.0, 12.101577], [10.783558, 1.5105, 2.846724], [14.213825, 1.5105, 7.498326], [3.143433, 1.5105, 12.038253], [13.416752, 0.0, 14.956712], [16.812946, 0.0, 19.580513], [5.55931, 0.0, 24.240742], [6.322989, 1.5105, 14.848099], [9.759562, 1.5105, 19.470473], [13.189643, 1.5105, 24.172599], [8.640183, 0.0, 14.88722], [12.077649, 0.0, 19.520505], [15.532985, -0.0, 24.15261], [16.040796, 1.5105, 15.065788], [4.770226, 1.5105, 19.728517], [8.253747, 1.5105, 24.411676], [3.941859, 0.0, 15.10308], [7.383197, 0.0, 19.732595], [10.825444, -0.0, 24.368657], [10.969181, 1.5105, 15.183264], [14.455224, 1.5105, 19.801408], [17.912985, 1.5105, 24.47061], [5.709776, 0.0, 17.250679], [9.14869, 0.0, 21.883703], [12.353855, 0.0, 26.631898], [12.777936, 1.5105, 17.340408], [16.226005, 1.5105, 21.995821], [19.748329, 1.5105, 26.654334], [15.262708, 0.0, 17.656768], [18.696504, 0.0, 22.301862], [7.558576, -0.0, 26.90394], [8.179271, 1.5105, 17.561767], [11.610547, 1.5105, 22.217114], [14.899894, 1.5105, 26.873853], [10.445976, 0.0, 17.513155], [13.887476, 0.0, 22.146632], [17.212117, -0.0, 26.785295], [17.602939, 1.5105, 17.496125], [6.330754, 1.5105, 22.147666], [9.979569, 1.5105, 26.874554], [15.310716, -0.0, 13.843913], [4.022611, 0.0, 18.525192], [7.490423, 0.0, 23.200687], [7.980384, 1.5105, 13.911444], [11.403648, 1.5105, 18.528495], [14.8495, 1.5105, 23.20855], [8.822215, 0.0, 18.520023], [12.266185, 0.0, 23.157259], [15.57205, -0.0, 27.812745], [15.901102, 1.5105, 18.58725], [19.339339, 1.5105, 23.229783], [2.344468, 1.5105, -0.042337], [10.214806, 0.0, 15.720033], [13.677389, 0.0, 20.332455], [17.112044, -0.0, 24.968863], [17.748843, 1.5105, 15.643219], [6.485601, 1.5105, 20.293599], [9.97607, 1.5105, 25.002941], [13.656091, 0.0, 16.802792], [17.087046, 0.0, 21.428677], [5.899383, 0.0, 26.08635], [6.578017, 1.5105, 16.691213], [10.021827, 1.5105, 21.318681], [13.258817, 1.5105, 26.058935]]}}, "run_times": ["r²SCAN relaxation of a strained layer in the DFT code, 2 runs (20 atoms): 37 to 53 s each on 16 vCPUs (Intel Xeon).", "r²SCAN bands and permittivity of a strained layer in the DFT code, 2 runs (20 atoms): 45 to 84 s each on 16 vCPUs (AMD EPYC, Intel Xeon).", "r²SCAN, HSE06, dielectric-dependent hybrid and spin–orbit levels of a strained layer in the DFT code, 2 runs (20 atoms): 31 to 49 s each on 16 vCPUs (AMD EPYC).", "r²SCAN relaxation of the superlattice (120 atoms): 74 s on 16 vCPUs (AMD EPYC)."]}